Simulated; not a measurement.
{"formula": "SrCa2N2", "space_group": "P-3m1", "property": "effective masses", "method": {"name": "r²SCAN without spin–orbit coupling or phonons, as the bare bands' conductivity masses, averaged over each edge's carriers at 300 K", "program": "The DFT code and BoltzTraP2 26.3.1", "known_error": "In our tests against HSE06 with spin–orbit coupling, r²SCAN's mean masses were 8% off for the electrons of 12 semiconductors and 13% off for the holes of nine, which were mostly too light."}, "notes": ["A carrier's mass is the harmonic mean over directions.", "The distance to the next band is the least at one k-point, among the states within 0.1 eV of the edge.", "The remaining notes are on the crystal's structure and ground state.", "The gap in r²SCAN is typically 20 to 30% too narrow, by our tests."], "structure": {"cell": {"a": 3.973, "c": 6.75}, "sites": [["Sr", "1a", 0, 0, 0], ["Ca", "2d", "1/3", "2/3", 0.3515], ["N", "2d", "1/3", "2/3", 0.7442]], "relaxed_in": "r²SCAN", "starting_structure": "a calculated one from the Alexandria database"}, "values": {"electron_mass_mₑ": 0.37, "electron_masses_by_direction_mₑ": {"in the ab plane": 0.4, "along c": 0.32}, "electron_density_of_states_mass_mₑ": 0.36, "effective_density_of_conduction_states_at_300_K_per_cm3": 5.5e+18, "conduction_bottom_at": "Γ", "distance_to_the_next_conduction_band_eV": 1.5, "hole_mass_mₑ": 1.7, "hole_masses_by_direction_mₑ": {"in the ab plane": 1.4, "along c": 2.8}, "hole_density_of_states_mass_mₑ": 4.0, "effective_density_of_valence_states_at_300_K_per_cm3": 2e+20, "valence_top_at": "M", "distance_to_the_next_valence_band_eV": 0.25}, "ground_state": {"method": "r²SCAN", "program": "dft", "energy_above_hull_meV_per_atom": 37, "magnetic_order": "none"}, "run_times": {"this_property": ["r²SCAN single point with band energies, 5 runs (5 atoms, 144 k-points): from 6 s (bands at 148 k-points) to 11 s (bands at 320 k-points) on 4 vCPUs (AMD EPYC), summing to 42 s.", "BoltzTraP2, band interpolation and Boltzmann transport (5 atoms, 4 bands, 473 irreducible k-points): 14 s on 4 vCPUs (Intel Xeon).", "Together these used 3.7 vCPU-minutes."]}}